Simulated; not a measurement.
{"subject": "Diffusion of one Ru adatom on Co(0001) with a quarter monolayer of Cl", "series": ["Adatoms on Co(0001) with a quarter monolayer of Cl, in which the adatom changes", "Ru adatoms on Co(0001), with a quarter monolayer of an adsorbate, in which the adsorbate changes"], "substrate": "The cell has Co₆₄Cl₄ and one adatom, in 10.06 × 10.06 Å at 60°, and is 23.6 Å high. It was cut from the hcp crystal (a = 2.516 Å in RPBE, and r²SCAN+rVV10's c/a of 1.626), with close-packed rows along x, and its lowest 32 atoms are held. The added element's arrangement is a chosen model, p(2×2) and begun in the hcp hollows, and wasn't compared with others, such as mixed, clustered or misfitted ones. In RPBE the slab's moments of over 0.3 μB are all parallel. The clean slab was relaxed in each semilocal method, also from one random shake, which found nothing lower by over 0.02 eV. No other reconstruction was tried, whatever the real face does.", "method": {"RPBE": "Plane-wave PAW in the DFT code, with a cutoff of 420 eV (the middle of a smooth one), 3 × 3 k-points centred on Γ, Gaussian smearing of 0.15 eV extrapolated to zero, and a dipole correction. Spin is collinear, with a free moment. Each site and saddle is converged to 0.03 eV/Å on DFT's own forces, and each saddle's DFT curvature along its path is negative or nearly zero, unless a doubt says otherwise. Forces had an SCF tolerance of 1e-6 eV an atom, which is looser than the default. Each energy had the default, and the program's search for lower electronic states. In a magnetic slab that search keeps the order of the slab's moments.", "r²SCAN+rVV10": "Converged in the same way at its own lattice constant (-2.1%), with a cutoff of 510 eV. RPBE's points didn't give its barriers, so it had a search of its own, from those paths.", "search": "The learned potential PET-OMat-S v1.0.0, corrected to this case's 344 RPBE points, proposed the structures. From 9 unlike places it found 19 sites and traced 205 paths between sites. Exchange with the surface's atoms isn't covered. Every energy here is DFT's, but which sites a saddle joins, and the stability of each point in other directions, rest on that corrected potential.", "left_out": "The energies have no zero-point or thermal part, and no spin–orbit coupling. The cell is neutral, and the surface has no defects but those named."}, "known_errors": ["No measurement on a strained, capped, alloyed or partly covered metal was compared. Against 87 measured barriers on flat faces, mostly of metals, r²SCAN+rVV10's median error is 26% (0.08 eV), more often too high than too low, which misses our mark of 20%. Between cases that share an adatom or a substrate and differ by over 0.1 eV, it has the right order in 169 of 186 pairs, with a mean error of 47% of the mean difference. The measurements have errors too, and those of different laboratories sometimes differ severalfold. On the 67 that all three have, the median errors are 25% in r²SCAN+rVV10, 26% in PBEsol and 19% in RPBE.", "Against 26 measured adsorption energies of metal atoms, nearly all on metals, r²SCAN+rVV10's median error is 26% (0.53 eV; always guessing the measured median gives 15%), and it binds too strongly in 21. That misses our mark of 10%.", "A harder search from other starts, begun on another potential, was made for 24 random cases of this sort. It changed none of 31 barriers by over 0.03 eV, and 2 more had a value in only one of the searches. Rearranged structures are only met by chance, and it met one over 0.1 eV below the usual search's lowest in 1 of those cases. In one its lowest site was 1.6 eV (20%) higher.", "In 15 random cases on flat metals, two more layers with a finer k-mesh and more vacuum changed barriers by a mean of 0.01 eV (2% of their mean size) and at most 0.03 eV, and adsorption energies by a mean of 0.04 eV (1% or less of their mean size) and at most 0.14 eV. In 1 case the larger cell gave no barrier. In one more the two cells' lowest sites were unlike structures, 2.8 eV apart.", "In 11 random cases on flat metals, a wider cell changed barriers by a mean of 0.01 eV (3% of their mean size) and at most 0.07 eV, and adsorption energies by a mean of 0.04 eV (1% of their mean size) and at most 0.11 eV. In one more the two cells' lowest sites were unlike structures, 1.1 eV apart."], "meanings": "An adsorption energy is from the clean slab and the free atom, and is negative where the atom binds. A barrier for hopping is the highest saddle on the lowest route that was found from the adatom's lowest site to a copy of it, less that site's energy. A structure counts as rearranged, and not as a site, if an atom of the slab has left its place, or if the adatom lies over 2 Å below where it would touch the slab from above (by covalent radii). The capping Cl isn't counted in that height, so a site may lie between the caps or under them. At a site the Cl may have moved to the next hollow, but not off the slab.", "doubts": ["Some of these results are doubtful; see the notes after them."], "energies_eV": {"barrier for hopping, in the easiest direction": {"RPBE": 0.582, "r²SCAN+rVV10": 0.313}, "adsorption energy": {"RPBE": -4.309, "r²SCAN+rVV10": -4.794}}, "routes_in_RPBE": {"barrier for hopping, in the easiest direction": "Routes of this height span the whole plane. On the corrected potential one of them has 10 moves, of 0.1, 1.0, 0.2, 2.5, 0.1, 1.0, 0.1, 0.1, 1.1 and 0.1 Å, and advances by (-2.5, -4.4) Å. A move of under 0.3 Å is the surface's own rearrangement, such as a dimer's flip."}, "sites_and_saddles_in_RPBE": {"lowest site": {"nearest_neighbours_A": "2 Cl at 2.34, 1 Co at 2.34, 1 Co at 2.35, 1 Co at 2.81", "height_over_the_clean_slab's_outermost_atom_A": 0.02, "most_displaced_atom_of_the_slab": "Cl, by 1.52 Å, with its neighbours 1 Ru at 2.34, 1 Co at 2.39 Å", "adatom's_Bader_charge_e": 0.33, "adatom's_Hirshfeld_moment_muB_along_the_top_layer's": 1.56, "change_in_the_work_function_eV": 0.01, "atoms_around_the_adatom_A": "Ru 0.00 0.00 0.00; Cl -0.14 -2.26 0.60; Cl 0.16 2.26 0.58; Co 1.33 0.00 -1.93; Co -1.33 0.02 -1.93; Co -0.01 -2.17 -1.79; Co 0.01 2.22 -1.80; Co -2.52 2.16 -1.90; Co -2.50 -2.19 -1.97; Co 2.50 -2.19 -1.98; Co 2.53 2.18 -1.97; Co 0.00 0.75 -3.86"}, "saddle of the hop": {"energy_over_the_lowest_site_eV": 0.582, "nearest_neighbours_A": "1 Co at 2.29, 1 Co at 2.42, 1 Cl at 2.42, 1 Co at 2.50", "height_over_the_clean_slab's_outermost_atom_A": -0.07, "most_displaced_atom_of_the_slab": "Cl, by 1.42 Å, with its neighbours 2 Co at 2.37, 1 Co at 2.41 Å", "adatom's_Bader_charge_e": 0.16, "adatom's_Hirshfeld_moment_muB_along_the_top_layer's": 1.96, "change_in_the_work_function_eV": -0.16, "adatom's_rough_share_of_the_motion_along_the_path": 0.38, "atoms_around_the_adatom_A": "Ru 0.00 0.00 0.00; Co -0.12 -1.23 -1.93; Co 1.11 1.10 -1.84; Cl -2.35 0.03 0.57; Co -1.40 1.06 -1.79; Co 2.33 -1.12 -1.71; Co -2.65 -1.12 -1.76; Co -0.14 3.22 -1.79; Cl 3.72 -0.37 0.10; Co 1.11 -3.30 -1.79; Co 1.13 -0.40 -3.81; Co -1.43 -3.31 -1.88; Co -1.42 -0.41 -3.81; Co 3.61 1.07 -1.80"}, "other site 1": {"energy_over_the_lowest_site_eV": 0.042, "nearest_neighbours_A": "1 Co at 2.34, 2 Cl at 2.34, 1 Co at 2.36", "height_over_the_clean_slab's_outermost_atom_A": 0.03, "most_displaced_atom_of_the_slab": "Cl, by 1.44 Å, with its neighbours 1 Ru at 2.34, 1 Co at 2.39 Å", "adatom's_Bader_charge_e": 0.34, "adatom's_Hirshfeld_moment_muB_along_the_top_layer's": 1.58, "change_in_the_work_function_eV": 0.02, "atoms_around_the_adatom_A": "Ru 0.00 0.00 0.00; Co -1.30 0.01 -1.94; Cl 0.20 2.25 0.58; Cl -0.20 -2.26 0.58; Co 1.35 0.01 -1.94; Co 0.02 -2.17 -1.80; Co 0.06 2.21 -1.80; Co -2.48 2.16 -1.91; Co -2.48 -2.18 -1.97; Co 2.56 -2.20 -1.90; Co 2.56 2.17 -1.98; Co 0.04 0.74 -3.87; Cl 3.90 -1.48 -0.02"}, "other site 2": {"energy_over_the_lowest_site_eV": 0.34, "nearest_neighbours_A": "2 Co at 2.31, 1 Cl at 2.35, 1 Co at 2.68", "height_over_the_clean_slab's_outermost_atom_A": -0.11, "most_displaced_atom_of_the_slab": "Cl, by 1.53 Å, with its neighbours 1 Ru at 2.35, 1 Co at 2.49 Å", "adatom's_Bader_charge_e": 0.16, "adatom's_Hirshfeld_moment_muB_along_the_top_layer's": 1.87, "change_in_the_work_function_eV": -0.02, "atoms_around_the_adatom_A": "Ru 0.00 0.00 0.00; Co 0.57 -1.22 -1.87; Co -0.78 1.13 -1.86; Cl -1.90 -1.05 0.89; Co 1.76 1.01 -1.75; Co -1.98 -1.12 -1.60; Co 3.02 -1.10 -1.71; Co 0.51 3.21 -1.72; Co -0.74 -3.30 -1.85; Co -0.76 -0.41 -3.76; Co -3.27 1.04 -1.84; Co 1.74 -3.32 -1.78; Co -1.99 3.22 -1.76; Co 1.78 -0.40 -3.78"}}, "in_the_other_searches": {"r²SCAN+rVV10": {"lowest site": {"nearest_neighbours_A": "1 Co at 2.32, 1 Cl at 2.33, 1 Cl at 2.34, 1 Co at 2.35, 1 Co at 2.73", "size_of_the_adatom's_moment_muB": 1.93}, "saddle of the easiest hop": {"nearest_neighbours_A": "1 Cl at 2.26, 2 Co at 2.29, 1 Co at 2.61", "size_of_the_adatom's_moment_muB": 1.93}}}, "clean_surface": {"work_function_eV": {"RPBE": 4.94, "r²SCAN+rVV10": 5.08}, "largest_Hirshfeld_moment_of_an_atom_muB": {"RPBE": 1.83, "r²SCAN+rVV10": 1.88}}, "free_atom": {"moment_muB": {"RPBE": 4.0, "r²SCAN+rVV10": 4.0}}, "notes_on_the_results": {"doubts": ["RPBE converged on a lower saddle than the one given, which the search's last paths don't include, so it may have missed a lower route.", "The search met a structure in which the atom has gone beneath the surface, or displaced or reacted with its atoms, and which is 0.06 eV lower in r²SCAN+rVV10. So any barriers are those of a metastable adatom, and the barrier to that structure, which wasn't calculated, may be lower.", "In RPBE and r²SCAN+rVV10 a path between sites that is lower than the hop leads down into a rearranged structure, on the corrected potential. It wasn't counted as a hop, so the atom may well sink or react before it hops, and no rates are given.", "The separate search in r²SCAN+rVV10 gave a lower barrier for hopping in the easiest direction. Its saddle isn't quite RPBE's, so the difference may be a missed path's, and not the functional's."]}, "run_times": ["r²SCAN+rVV10 relaxation of a bulk metal in the DFT code (2 atoms): 14 s on 8 vCPUs (AMD EPYC).", "r²SCAN+rVV10 relaxation of a clean slab (68 atoms): 327 s on 16 vCPUs (AMD EPYC).", "RPBE relaxation of a bulk metal in the DFT code (2 atoms): 13 s on 8 vCPUs (AMD EPYC).", "RPBE relaxation of a clean slab, 2 runs (68 atoms): 40 to 719 s each on 16 vCPUs (AMD EPYC, Intel Xeon).", "search for sites and paths on the learned potential PET-OMat-S v1.0.0 (69 atoms): 355 s on 8 vCPUs (AMD EPYC).", "RPBE single points that steer the search in the DFT code, 73 runs (69 atoms): 37 to 301 s each on 16 vCPUs (AMD EPYC, AMD EPYC 9755, AMD EPYC 9R45, Intel Xeon, Intel Xeon 6975P-C, Intel Xeon Platinum 8259CL).", "search for sites and paths on the learned potential PET-OMat-S v1.0.0, corrected to the DFT points so far (69 atoms): 1,218 s on 8 vCPUs (AMD EPYC).", "search for sites and paths on the learned potential PET-OMat-S v1.0.0, corrected to the DFT points so far, 36 runs (69 atoms): 1,223 to 18,670 s each on 16 vCPUs (AMD EPYC, Intel Xeon).", "RPBE points that settle a minimum, and its search for lower states, in the DFT code, 16 runs (69 atoms): 242 to 1,652 s each on 16 vCPUs (AMD EPYC, AMD EPYC 9755, Intel Xeon, Intel Xeon 6975P-C).", "RPBE points that settle a saddle, and its search for lower states, in the DFT code, 15 runs (69 atoms): 208 to 878 s each on 16 vCPUs (AMD EPYC, AMD EPYC 9755, Intel Xeon).", "RPBE single point of a clean slab, with the search for lower states, in the DFT code (68 atoms): 711 s on 16 vCPUs (Intel Xeon).", "RPBE states of a free atom in the DFT code (1 atoms): 16 s on 8 vCPUs (AMD EPYC).", "r²SCAN+rVV10 single point of a clean slab, with the search for lower states, in the DFT code (68 atoms): 978 s on 16 vCPUs (Intel Xeon).", "r²SCAN+rVV10 states of a free atom in the DFT code (1 atoms): 43 s on 8 vCPUs (AMD EPYC).", "r²SCAN+rVV10 points that settle a minimum, and its search for lower states, in the DFT code, 5 runs (69 atoms): 790 to 1,432 s each on 16 vCPUs (AMD EPYC 9755, Intel Xeon).", "r²SCAN+rVV10 points that settle a saddle, and its search for lower states, in the DFT code, 8 runs (69 atoms): 618 to 1,560 s each on 16 vCPUs (AMD EPYC 9755, Intel Xeon, Intel Xeon 6975P-C).", "r²SCAN+rVV10 single points that steer the search in the DFT code, 33 runs (69 atoms): 122 to 460 s each on 16 vCPUs (AMD EPYC, AMD EPYC 9755, Intel Xeon, Intel Xeon 6975P-C, Intel Xeon Platinum 8259CL, Intel Xeon Platinum 8375C).", "r²SCAN+rVV10 single points that steer the search in the DFT code, 43 runs (69 atoms): 10 to 32 s each on one H100.", "r²SCAN+rVV10 points that settle a minimum, and its search for lower states, in the DFT code, 7 runs (69 atoms): 36 to 128 s each on one H100.", "r²SCAN+rVV10 points that settle a saddle, and its search for lower states, in the DFT code, 13 runs (69 atoms): 42 to 332 s each on one H100."]}